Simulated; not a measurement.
{"formula": "La2W2O9", "space_group": "P-1", "property": "infrared spectrum", "method": {"name": "r²SCAN, from the harmonic vibrations at Γ and the Born charges", "program": "dft", "known_error": "In our tests of r²SCAN on 200 measured infrared and Raman lines of 41 crystals, half of the frequencies were within 1.6% and nine in ten within 7%, soft ones worst, but no intensity was compared with a measurement."}, "notes": ["By symmetry, the optical modes are 39Ag, seen in Raman spectra alone; and 36Au, seen in infrared spectra alone.", "The lines are at their harmonic, transverse frequencies. Stability away from Γ wasn't calculated. Only some are described one by one, mostly the strongest. Intensities are areas, averaged over directions and for a mole of the formula as it's written. A relative one has the largest as 100, and is null where symmetry forbids the line. Only the main shares of the kinetic energy are given. A line with no motion named may still stretch bonds.", "The values leave out spin–orbit coupling.", "The remaining notes are on the crystal's structure and ground state.", "In a wide-gap oxide of Ti, V, Nb, Ta, Mo or W, the gap in r²SCAN is typically 0 to 15% below the measured edge of absorption, by our tests."], "caution": "Some of these results are doubtful; see the notes after them.", "structure": {"cell": {"a": 7.048, "b": 7.291, "c": 7.305, "alpha": 70.41, "beta": 83.42, "gamma": 84.98}, "sites": [["La", "2i", 0.124, 0.4123, 0.2708], ["La", "2i", 0.3427, 0.8486, 0.7419], ["W", "2i", 0.222, 0.9384, 0.2711], ["W", "2i", 0.3435, 0.3543, 0.7972], ["O", "2i", 0.0091, 0.0956, 0.2287], ["O", "2i", 0.1582, 0.7458, 0.4908], ["O", "2i", 0.1545, 0.3539, 0.6502], ["O", "2i", 0.1818, 0.5282, 0.9039], ["O", "2i", 0.2275, 0.818, 0.0887], ["O", "2i", 0.3127, 0.0899, 0.4167], ["O", "2i", 0.3565, 0.1971, 0.0545], ["O", "2i", 0.4787, 0.4649, 0.2919], ["O", "2i", 0.4873, 0.1543, 0.7233]], "relaxed_in": "r²SCAN", "starting_structure": "a measured one from the Crystallography Open Database"}, "values": {"infrared_active_lines": 36, "strongest_line_cm-1": 557, "its_intensity_km_per_mol": 1454, "total_intensity_km_per_mol": 14240, "highest_polar_longitudinal_frequency_cm-1": 921, "lines": [{"frequency_cm-1": 64, "symmetry": "Ag", "relative_intensity": null, "raman_active": true, "kinetic_energy": "La 55%, W 35%"}, {"frequency_cm-1": 284, "symmetry": "Au", "relative_intensity": 70, "raman_active": false, "kinetic_energy": "O 82%"}, {"frequency_cm-1": 329, "symmetry": "Au", "relative_intensity": 47, "raman_active": false, "kinetic_energy": "O 85%, W 15%"}, {"frequency_cm-1": 557, "symmetry": "Au", "relative_intensity": 100, "raman_active": false, "kinetic_energy": "O 96%", "motion": "stretches W–O"}, {"frequency_cm-1": 573, "symmetry": "Au", "relative_intensity": 52, "raman_active": false, "kinetic_energy": "O 96%", "motion": "stretches W–O"}, {"frequency_cm-1": 670, "symmetry": "Au", "relative_intensity": 45, "raman_active": false, "kinetic_energy": "O 98%", "motion": "stretches W–O"}, {"frequency_cm-1": 731, "symmetry": "Au", "relative_intensity": 79, "raman_active": false, "kinetic_energy": "O 92%", "motion": "stretches W–O"}, {"frequency_cm-1": 759, "symmetry": "Au", "relative_intensity": 89, "raman_active": false, "kinetic_energy": "O 91%", "motion": "stretches W–O"}, {"frequency_cm-1": 769, "symmetry": "Au", "relative_intensity": 67, "raman_active": false, "kinetic_energy": "O 92%", "motion": "stretches W–O"}, {"frequency_cm-1": 915, "symmetry": "Ag", "relative_intensity": null, "raman_active": true, "kinetic_energy": "O 98%", "motion": "stretches W–O"}], "all_absorbing_lines_cm-1": [79, 88, 112, 121, 123, 138, 144, 158, 171, 183, 201, 208, 229, 250, 267, 270, 284, 311, 329, 339, 351, 379, 383, 402, 421, 478, 486, 557, 573, 670, 731, 759, 769, 829, 884, 906], "their_relative_intensities": [10, 10, 6, 21, 25, 23, 13, 9, 10, 13, 13, 5, 19, 2, 18, 7, 70, 19, 47, 28, 11, 33, 24, 30, 18, 4, 6, 100, 52, 45, 79, 89, 67, 40, 1, 12]}, "ground_state": {"method": "r²SCAN", "program": "dft", "energy_above_hull_meV_per_atom": 0, "magnetic_order": "none"}, "notes_on_the_results": {"notes": ["The second strongest line, at 759 cm⁻¹, is 89% as strong as the strongest, so a small error could make them change places.", "The Born charges, as means over directions and each element's atoms, are 4.62 for La, 6.07 for W and −2.38 for O."]}, "run_times": {"this_property": ["r²SCAN DFPT Γ-point phonons, permittivity and Born charges with their ground state (26 atoms, 36 k-points, 4×4×4 k-mesh for the field's response in a reduced basis): 16 min on 16 vCPUs (AMD EPYC)."]}}